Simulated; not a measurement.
{"formula": "U2Np3O10", "space_group": "P-1", "property": "magnetic ground state among collinear orders", "method": {"name": "r²SCAN+U (U = 1 eV on uranium)", "program": "dft", "known_error": "On oxides and halides of Ce and uranium we have tested it on only two measured magnets, which are too few to give its error."}, "notes": ["The moments are spins alone, and a site's is that within a sphere whose radius is about 0.4 of its atom's shortest bond.", "A label such as Np1 counts that element's sites, in the structure's order.", "The values with spin–orbit coupling rest on a further run, with no atom moved and the spins started along c. All the others leave it out. A small change in an actinide's spin doesn't show that the coupling matters little.", "A partly filled 5f shell has several states in r²SCAN, and a calculation can end in one that is up to 0.1 eV per atom above the lowest, with another gap and another ranking of the magnetic orders. An order of the 5f electrons can distort a crystal far more here than it really does: in our tests it strained a cubic one by 3.5%.", "The moments on uranium and neptunium are the spins alone, without the orbital moment, which opposes the spin and is usually as large or larger. The real moments on uranium and neptunium, and their order, may be quite different, or they may vanish.", "r²SCAN puts the filled 5f levels of neptunium too high and the empty ones too low, so the real gap may be much wider than r²SCAN's, as it was by 1.5 to 2 eV in our tests of three dioxides."], "caution": "Some of these results are doubtful; see the notes after them.", "values": {"magnetic_order": "ferromagnetic", "kind_of_order_is_decided_in_this_method": false, "net_moment_μB_per_formula_unit": 13.0, "magnetisation_T": 0.75, "site_moments_μB": {"U": 1.67, "Np1": 2.68, "Np2": 2.68, "O4": -0.04}, "with_spin_orbit": {"sizes_of_spin_moments_μB": {"U": 1.57, "Np": 2.55}, "net_spin_moment_μB_per_formula_unit": 12.41}, "without_it_on_the_same_k_points": {"sizes_of_spin_moments_μB": {"U": 1.67, "Np": 2.68}, "net_spin_moment_μB_per_formula_unit": 13.0}, "list_of_orders_from_another_structure_or_filling": [{"order": "parallel spins", "energy_meV_per_magnetic_atom": 0}, {"order": "spins opposed in none of the Np–Np pairs at 3.79 Å, none of the Np–U pairs at 3.81 Å, half at 3.85 Å and all of the U–U pairs at 3.88 Å", "energy_meV_per_magnetic_atom": 0.5}, {"order": "spins opposed in all of the Np–Np pairs at 3.79 Å, none of the Np–U pairs at 3.81 Å, 1/3 at 3.85 Å and all of the U–U pairs at 3.88 Å", "energy_meV_per_magnetic_atom": 0.6}, {"order": "Np opposed to U (spins opposed in none of the Np–Np pairs at 3.79 Å, all of the Np–U pairs at 3.81 Å, all at 3.85 Å and none of the U–U pairs at 3.88 Å)", "energy_meV_per_magnetic_atom": 16.6}]}, "structure": {"cell": {"a": 5.444, "b": 6.651, "c": 6.687, "alpha": 80.55, "beta": 66.07, "gamma": 66.17}, "sites": [["U", "2i", 0.4017, 0.3986, 0.8003], ["Np", "1a", 0, 0, 0], ["Np", "2i", 0.2011, 0.2003, 0.3996], ["O", "2i", 0.0703, 0.3051, 0.1018], ["O", "2i", 0.1452, 0.911, 0.2971], ["O", "2i", 0.2497, 0.5078, 0.4906], ["O", "2i", 0.3484, 0.1043, 0.6987], ["O", "2i", 0.4255, 0.7016, 0.9019]], "relaxed_in": "r²SCAN+U (U = 1 eV on uranium)", "starting_structure": "a guess, made by putting other elements into another crystal's structure, and relaxing or resizing it with learned potentials"}, "ground_state": {"method": "r²SCAN+U", "program": "dft", "energy_above_hull_meV_per_atom": 0}, "notes_on_the_results": {"notes": ["By their coarse meshes of k-points, the list's energies can be several meV off.", "The runs in the list of orders had another structure, spin state or filling of the orbitals than the ground state, so their energies don't measure the coupling of its spins.", "The crystal's relaxation began in space group C2/m with 15 atoms in the primitive cell, and didn't keep that symmetry.", "The magnetic order is undecided, since an order that lay near or below parallel spins in rougher runs has no final run on this structure. The values are for the lowest that has one.", "This is the lowest state found from 27 collinear starts. The list's distances and energies, per U or Np atom, are from rougher runs with fewer k-points, on the structure to which parallel spins first relaxed. With the two compared states relaxed and with the full k-points, the best other state lies 9.3 meV per U or Np atom higher. The list leaves out further states, from +2.1 up.", "Parallel spins gain 24 meV per U or Np atom by a distortion that changes the crystal's symmetry, to which an opposed order led. Much of that gain may come from another filling of the f orbitals, and not from the atoms' moves.", "Another order, which lay 0.6 meV per U or Np atom above parallel spins in the rougher runs, has no final run on this state's structure. So their lead may be smaller.", "The electrons with a U may settle in several states, and this is the lowest that a search found in this cell. The orbitals with a U have less symmetry than the starting structure, and the atoms were free to follow. An order of f orbitals can distort a crystal far more here than it really does."]}}